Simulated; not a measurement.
{"formula": "Rb2Se", "space_group": "Fm-3m", "property": "phonon spectrum", "method": {"name": "harmonic phonons by finite displacements in r²SCAN+rVV10", "program": "The DFT code for the forces and phonopy 4.13 for the interpolation, with our own scripts for the force constants and sums", "known_error": "In our tests of r²SCAN on insulators without moments, the highest optical frequency at Γ, without any longitudinal shift, was typically 1.3% from the measured one (91 crystals) and the entropy at 298 K 1.2% (62), with nine in ten within about 6 and 4%, but one soft polar mode was 30% too low."}, "notes": ["The force constants are from frozen waves at 8 distinct wavevectors, on a superlattice that is at least 22 Å across.", "The LO–TO splitting is from Born charges and ε∞ found by perturbation theory with r²SCAN.", "The optical frequencies at Γ are without the shift of the longitudinal modes.", "The sums over the modes are given whether or not the crystal survives to each temperature, and leave out anharmonicity and thermal expansion.", "An instability between the calculated wavevectors could be missed, as could a weak one to a uniform strain.", "The Debye temperature is that of a Debye spectrum with the same mean frequency, and can lie far from the usual one, which rests on the sound waves.", "The dispersion's lines are in the reciprocal axes of the conventional cell, and run from Γ up to the wave that doubles the primitive cell. A point with * is interpolated, which is least sure for the lowest branches, and can make a real mode imaginary. At ζ = 0 the longitudinal modes have their shift for that direction.", "The remaining notes are on the crystal's structure and ground state.", "The gap in r²SCAN+rVV10 is typically 20 to 30% too narrow, by our tests."], "structure": {"cell": {"a": 7.98}, "sites": [["Rb", "8c", 0.25, 0.25, 0.25], ["Se", "4a", 0, 0, 0]], "relaxed_in": "r²SCAN+rVV10", "starting_structure": "a measured one from the Crystallography Open Database"}, "values": {"has_imaginary_modes": false, "highest_frequency_cm-1": 142, "optical_frequencies_at_gamma_cm-1": [79, 79, 79, 106, 106, 106], "highest_longitudinal_frequency_at_gamma_cm-1": 142, "frequencies_at_zone_boundary_cm-1": {"L": [37, 37, 72, 72, 79, 85, 105, 105, 110], "X": [52, 57, 57, 58, 58, 99, 107, 107, 112]}, "dispersion_cm-1": {"(ζ, 0, 0)": {"ζ = 0": [0, 0, 0, 79, 79, 79, 106, 106, 142], "ζ = 1/4*": [14, 14, 30, 76, 79, 79, 106, 106, 139], "ζ = 1/2": [29, 29, 58, 68, 76, 76, 106, 106, 133], "ζ = 3/4*": [44, 44, 57, 69, 69, 83, 107, 107, 123], "ζ = 1": [52, 57, 57, 58, 58, 99, 107, 107, 112]}, "(ζ, ζ, 0)": {"ζ = 0": [0, 0, 0, 79, 79, 79, 106, 106, 142], "ζ = 1/4*": [21, 22, 39, 75, 77, 81, 106, 106, 135], "ζ = 1/2": [41, 44, 68, 69, 71, 86, 104, 106, 119], "ζ = 3/4*": [53, 53, 61, 61, 76, 91, 107, 107, 107], "ζ = 1": [52, 57, 57, 58, 58, 99, 107, 107, 112]}, "(ζ, ζ, ζ)": {"ζ = 0": [0, 0, 0, 79, 79, 79, 106, 106, 142], "ζ = 1/8*": [13, 13, 25, 79, 79, 79, 106, 106, 139], "ζ = 1/4": [25, 25, 49, 77, 77, 79, 106, 106, 131], "ζ = 3/8*": [34, 34, 72, 74, 74, 79, 105, 105, 120], "ζ = 1/2": [37, 37, 72, 72, 79, 85, 105, 105, 110]}}, "density_of_states": {"bin_width_cm-1": 10, "percent_of_modes": [0, 1, 2, 6, 8, 11, 13, 16, 9, 1, 24, 5, 3, 1, 0]}, "mean_frequency_cm-1": 78, "mean_frequency_by_element_cm-1": {"Rb": 71, "Se": 92}, "debye_temperature_of_the_mean_frequency_K": 150, "widest_gap_cm-1": 0, "zero_point_energy_meV_per_atom": 14.5, "vibrational_free_energy_meV_per_atom": {"50 K": 12, "100 K": 3, "200 K": -33, "298 K": -80, "600 K": -271, "1000 K": -584}, "vibrational_entropy_J_per_K_mol_atoms": {"50 K": 11.6, "100 K": 25.3, "200 K": 41.5, "298 K": 51.3, "600 K": 68.6, "1000 K": 81.3}, "isochoric_heat_capacity_J_per_K_mol_atoms": {"50 K": 16.6, "100 K": 22.3, "200 K": 24.2, "298 K": 24.6, "600 K": 24.9, "1000 K": 24.9}, "isochoric_specific_heat_at_298_K_J_per_g_K": 0.296, "mean_on_site_force_constant_N_per_m": {"Rb": 28, "Se": 43}, "rms_displacement_along_one_axis_at_298_K_Å": {"Rb": 0.17, "Se": 0.156}, "rms_displacement_along_one_axis_at_0_K_Å": {"Rb": 0.057, "Se": 0.053}}, "measured": ["Measured: heat capacity 74.7 J/(mol K), or 24.9 J/(K·mol of atoms) (298.15 K).", "Measured: heat capacity 74.7 J/(mol K) (powder, 298.15 K, from fit to data at 310-800 K, differential scanning calorimetry).", "Measured: heat capacity 74.7 J/(mol K) (298.15 K)."], "ground_state": {"method": "r²SCAN+rVV10", "program": "dft", "energy_above_hull_meV_per_atom": 0, "magnetic_order": "none"}, "notes_on_the_results": {"notes": ["The zone's boundary is listed only where a wave doubles the cell. The softest mode there has 63% of its kinetic energy on Rb and 37% on Se, and moves the atoms mostly across the wavevector. Se moves furthest.", "The spectrum has no gap wider than 6 cm⁻¹."]}, "run_times": {"this_property": ["r²SCAN+rVV10 single point, 6 runs: from 7 s (3 atoms, 256 k-points) to 36 s (6 atoms, 128 k-points) on 4 vCPUs (AMD EPYC), summing to 2.6 min.", "r²SCAN+rVV10 single point, 9 runs (12 atoms, 64 k-points): 11 to 17 s each on 16 vCPUs (AMD EPYC), summing to 2.2 min.", "r²SCAN DFPT permittivity and Born charges with their ground state (3 atoms, 5×5×5 k-mesh, further k-points of its own for the field's response): 13 s on 4 vCPUs (AMD EPYC).", "phonopy, phonon spectrum and thermal properties from given force constants (3 atoms): 2 s on 4 vCPUs (AMD EPYC).", "phonopy, phonon density of states from given force constants (3 atoms): 2 s on 4 vCPUs (AMD EPYC).", "phonopy, phonon dispersion from given force constants (3 atoms): 2 s on 4 vCPUs (AMD EPYC).", "Together these used 48 vCPU-minutes."]}}